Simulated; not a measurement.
{"formula": "Sc2AuZn3", "space_group": "Pmm2", "property": "electric field gradients and quadrupole couplings", "method": {"name": "r²SCAN", "program": "dft", "known_error": "These runs use's own PAW data, which differ from the ground state's."}, "notes": ["The gradients are for atoms at rest. Vzz is the tensor's principal value of largest size. A coupling is the size of eQVzz/h, for the isotope's tabulated quadrupole moment Q (Stone, IAEA, INDC(NDS)-0833, 2021). A site's number counts its element's sites in the structure's order.", "Spin–orbit coupling is left out, which can move the gradients at and beside Au. In our tests it moved some heavy elements' by next to nothing, and Bi's in Bi₂Se₃ by over half."], "caution": "Some of these results are doubtful; see the notes after them.", "structure": {"cell": {"a": 3.187, "b": 4.36, "c": 7.587}, "sites": [["Sc", "1a", 0, 0, 0], ["Sc", "1b", 0, 0.5, 0.4867], ["Au", "1c", 0.5, 0, 0.3293], ["Zn", "1c", 0.5, 0, 0.6694], ["Zn", "1d", 0.5, 0.5, 0.1492], ["Zn", "1d", 0.5, 0.5, 0.8244]], "relaxed_in": "r²SCAN", "starting_structure": "a guess, made by putting other elements into a known structure and scaling its cell"}, "values": {"sites": {"Sc1": {"Vzz_1e21_V_per_m2": -1.61, "asymmetry": 0.53, "isotope": "45Sc", "quadrupole_coupling_size_MHz": 8.58, "highest_NQR_line_MHz": 1.78}, "Sc2": {"Vzz_1e21_V_per_m2": 1.33, "asymmetry": 0.92, "isotope": "45Sc", "quadrupole_coupling_size_MHz": 7.09, "highest_NQR_line_MHz": 1.38}, "Au": {"Vzz_1e21_V_per_m2": 39.3, "asymmetry": 0.01, "Vzz_axis": "along a", "isotope": "197Au", "quadrupole_coupling_size_MHz": 520, "highest_NQR_line_MHz": 260}, "Zn1": {"Vzz_1e21_V_per_m2": 8.54, "asymmetry": 0.23, "isotope": "67Zn", "quadrupole_coupling_size_MHz": 25.2, "highest_NQR_line_MHz": 7.48}, "Zn2": {"Vzz_1e21_V_per_m2": 9.49, "asymmetry": 0.15, "isotope": "67Zn", "quadrupole_coupling_size_MHz": 28.0, "highest_NQR_line_MHz": 8.36}, "Zn3": {"Vzz_1e21_V_per_m2": 7.75, "asymmetry": 0.04, "isotope": "67Zn", "quadrupole_coupling_size_MHz": 22.9, "highest_NQR_line_MHz": 6.86}}}, "ground_state": {"method": "r²SCAN", "program": "dft", "energy_above_hull_meV_per_atom": 13, "magnetic_order": "none"}, "notes_on_the_results": {"notes": ["By Löwdin's projections in the DFT code, Au's d orbitals hold 9.63 electrons, and dxy + dx²−y² − (dxz + dyz)/2 − dz² is −0.04, with z along the axis of Vzz. These counts move charge from anions to cations, so they compare only between sites with like neighbours, and to about 0.03 electron. A positive imbalance makes Vzz more positive, but uneven p orbitals, which aren't counted, often outweigh it.", "The gradient at Au is less sure than the known error says. Those of linear gold(I) were 11 to 38% too small, and those of square-planar gold(III) up to 1.9 mm/s off, most of all where the measured one is near zero.", "At Sc1, Sc2, Zn1, Zn2 and Zn3, a coarser mesh of k-points may change the gradient by up to a quarter, or by 0.04 × 10²¹ V/m² where it is small.", "Where the asymmetry is near 1, Vzz's sign and axis say little."]}, "run_times": {"this_property": ["r²SCAN single point with electric field gradients (6 atoms, 3,648 k-points): 60 s on 4 vCPUs (Intel Xeon).", "r²SCAN single point with electric field gradients on a coarser k-mesh as a check (6 atoms, 1,680 k-points): 42 s on 4 vCPUs (Intel Xeon).", "r²SCAN single point (6 atoms, 840 k-points): 90 s on 4 vCPUs (Intel Xeon).", "Together these used 13 vCPU-minutes."]}}